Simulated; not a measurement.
{"material": "amorphous Si₄₇B₂₉Al₁₆Ge₈ oxide", "family": "silicate glasses and oxynitrides", "design": {"base": "Si", "second": "Al", "second_percent": 16, "third": "Ge", "third_percent": 8, "fourth": "B", "fourth_percent": 29, "nitrogen": 0}, "nominal_atomic_percent": {"Al": 5.77, "B": 10.45, "Ge": 2.88, "O": 63.96, "Si": 16.94}, "method": "One cell of this glass, which learned potentials quenched from the melt and DFT then relaxed. One cell's values scatter about the glass's. Springs kept the hot anions from pairing. So fast a quench leaves more disorder than a real glass has, and the composition may really crystallise or unmix. VASP then calculated the cells in r²SCAN+rVV10 at one k-point, without spin. A cell counts as relaxed if no force is over 0.15 eV/Å. A learned potential proposes how the ions follow a strain or a field, and directions in which it slides are pinned. That can leave one cell's modulus a fifth too high. The moduli are Voigt's averages, an upper bound. Neighbours are counted within 1.32 times the cation's usual distance to its three nearest anions, and their means are over the cations. The mean bond length averages each kind of bond's median. The formation energy is from the elements' crystals and molecules, whose runs had their own cutoff and k-meshes, with no correction. The electrons' responses are plain r²SCAN's. The spectrum is of independent electrons on a finer mesh, with the empty bands raised by HSE06's shift. Tauc's line is fitted where α is 30,000 to 200,000 per cm, and no gap is given where it ends well below the cells' lowest transitions. The index is at 633 nm, from ε∞ in a finite field, with that spectrum's dispersion.", "check_against_measurements": {"summary": "Against measurements on dense films and bulk glasses of oxides and oxynitrides, this method's mean error, and its root-mean-square error in a change, were: density 1% low and 5% (45 cases); Young's modulus 18% low and 21% (29 cases); index 1% high and 3% (34 cases); dielectric constant κ 3% low and 37% (76 cases); Tauc gap 13% low and 23% (31 cases, and 1 with no value). Over amorphous materials of all sorts, they were 1% high and 2% for 50 bond lengths, and 1% high and 13% for 53 coordination numbers. No formation energy or thermal conductivity was compared.", "properties": {"density": {"bar": "met", "least_change_taken_as_resolved": "12%"}, "Young's modulus": {"bar": "missed, with an error in a change of 21% (23% among films), against a bar of 11% and 64% for predicting no change", "least_change_taken_as_resolved": "26%"}, "refractive index": {"bar": "missed, with an error in a change of 4.1% among films, against a bar of 3.5% and 19% for predicting no change", "least_change_taken_as_resolved": "7%"}, "dielectric constant κ": {"bar": "missed, with an error in a change of 37% (45% among films), against a bar of 15% and 90% for predicting no change", "least_change_taken_as_resolved": "57%"}, "Tauc gap": {"bar": "missed, with an error in a change of 23%, against a bar of 9% and 39% for predicting no change", "least_change_taken_as_resolved": "26%"}, "mean bond length": {"bar": "missed, with an error in a change of 2.7% among films, against a bar of 2% and 22% for predicting no change", "least_change_taken_as_resolved": "4%"}, "mean coordination number": {"bar": "missed, with an error in a change of 13% (15% among films), against a bar of 10% and 69% for predicting no change", "least_change_taken_as_resolved": "17%"}}}, "atoms_in_the_cell": {"Al": 7, "B": 11, "Ge": 2, "O": 65, "Si": 17}, "density_g_per_cm3": 2.296, "youngs_modulus_gpa": 59.942, "mean_coordination": 3.784, "mean_bond_length_angstrom": 1.598, "formation_energy_ev_per_atom": -2.791, "bulk_modulus_gpa": 37.89, "shear_modulus_gpa": 24.242, "failures": [], "structure_from_the_learned_potential": {"cubic_cell_side_angstrom": 11.274, "positions_angstrom": {"Al": [[7.322, 10.877, 5.624], [11.14, 8.441, 10.701], [7.715, 7.171, 8.151], [5.54, 1.377, 7.222], [0.525, 1.148, 4.081], [7.606, 3.18, 2.947], [7.292, 5.531, 1.395]], "B": [[0.972, 0.749, 10.17], [0.474, 10.327, 8.362], [9.251, 3.764, 0.421], [10.116, 2.151, 2.214], [1.361, 4.305, 1.873], [9.556, 4.497, 7.1], [6.314, 5.881, 3.942], [9.232, 4.56, 4.753], [4.793, 9.639, 10.561], [9.948, 1.589, 10.885], [4.694, 3.137, 9.277]], "Ge": [[10.806, 7.661, 7.953], [5.205, 7.553, 0.944]], "O": [[7.122, 5.739, 7.354], [9.225, 7.753, 7.401], [2.957, 6.805, 5.513], [8.495, 6.7, 1.261], [10.097, 5.097, 8.203], [9.999, 2.55, 0.702], [6.196, 3.428, 6.543], [6.342, 2.221, 2.275], [4.443, 0.637, 3.294], [7.278, 1.378, 5.417], [5.656, 4.123, 9.045], [3.878, 1.937, 1.101], [8.977, 2.091, 2.839], [1.195, 11.205, 9.097], [4.654, 1.995, 8.581], [5.668, 8.451, 2.387], [4.242, 3.209, 3.356], [8.256, 6.434, 9.669], [9.701, 4.961, 3.538], [6.985, 7.06, 4.087], [0.014, 9.138, 8.981], [2.92, 10.472, 4.837], [0.827, 7.207, 6.932], [2.519, 9.375, 2.429], [5.141, 5.623, 4.569], [8.291, 8.916, 2.667], [9.791, 5.069, 5.882], [3.68, 9.924, 0.042], [6.657, 8.505, 8.189], [3.466, 7.449, 0.971], [6.156, 10.866, 7.091], [4.524, 5.419, 7.122], [10.855, 6.883, 9.7], [8.898, 3.329, 7.179], [8.829, 1.701, 10.149], [1.76, 3.989, 3.135], [1.36, 8.734, 0.111], [8.193, 3.629, 4.786], [10.96, 0.731, 10.715], [0.366, 5.258, 1.828], [3.011, 4.208, 5.412], [8.996, 10.573, 5.981], [0.08, 2.001, 2.619], [5.118, 10.351, 9.438], [4.378, 1.217, 5.93], [7.746, 10.771, 9.159], [1.893, 3.771, 0.749], [3.761, 3.436, 10.243], [7.303, 1.731, 7.869], [0.661, 10.816, 3.544], [10.487, 7.437, 2.714], [1.225, 8.558, 4.668], [1.934, 1.539, 10.651], [5.637, 8.606, 10.88], [5.794, 5.968, 0.729], [2.287, 1.765, 4.424], [6.85, 4.932, 3.049], [6.661, 9.727, 4.531], [0.631, 6.075, 4.454], [8.15, 3.984, 1.146], [0.205, 10.417, 7.042], [9.862, 8.778, 0.486], [9.798, 0.806, 7.951], [10.846, 1.245, 5.518], [9.82, 4.53, 10.753]], "Si": [[9.642, 5.694, 9.656], [1.391, 7.156, 5.386], [6.421, 10.033, 8.499], [6.894, 8.592, 3.446], [9.268, 8.002, 1.76], [2.721, 8.895, 0.905], [1.826, 9.783, 3.821], [2.838, 3.328, 4.094], [5.92, 4.72, 7.57], [10.96, 5.969, 3.146], [3.632, 0.62, 4.691], [8.401, 0.919, 8.753], [2.884, 2.666, 0.06], [7.67, 2.712, 6.257], [10.245, 0.134, 6.511], [4.796, 1.977, 2.437], [3.932, 5.535, 5.643]]}}, "structure_relaxed_by_dft": {"cubic_cell_side_angstrom": 11.252, "positions_angstrom": {"Al": [[7.298, 10.855, 5.593], [11.118, 8.436, 10.668], [7.701, 7.145, 8.132], [5.522, 1.365, 7.236], [0.535, 1.181, 4.081], [7.589, 3.175, 2.939], [7.249, 5.502, 1.368]], "B": [[0.996, 0.742, 10.142], [0.484, 10.316, 8.323], [9.238, 3.753, 0.421], [10.121, 2.173, 2.22], [1.373, 4.29, 1.869], [9.53, 4.48, 7.08], [6.311, 5.87, 3.934], [9.184, 4.579, 4.739], [4.795, 9.619, 10.553], [9.942, 1.581, 10.859], [4.705, 3.13, 9.294]], "Ge": [[10.782, 7.657, 7.932], [5.166, 7.51, 0.94]], "O": [[7.146, 5.7, 7.337], [9.197, 7.763, 7.388], [2.941, 6.807, 5.486], [8.44, 6.681, 1.252], [10.072, 5.063, 8.192], [9.984, 2.536, 0.701], [6.165, 3.414, 6.533], [6.354, 2.178, 2.26], [4.448, 0.61, 3.323], [7.261, 1.374, 5.386], [5.664, 4.12, 9.037], [3.859, 1.917, 1.147], [8.984, 2.118, 2.848], [1.203, 11.196, 9.051], [4.655, 1.982, 8.604], [5.636, 8.36, 2.408], [4.297, 3.174, 3.407], [8.248, 6.423, 9.65], [9.648, 4.972, 3.52], [7.021, 7.029, 4.092], [0.018, 9.13, 8.953], [2.876, 10.463, 4.855], [0.814, 7.178, 6.91], [2.514, 9.384, 2.439], [5.131, 5.644, 4.559], [8.255, 8.906, 2.638], [9.741, 5.085, 5.871], [3.685, 9.916, 0.057], [6.619, 8.463, 8.149], [3.421, 7.441, 0.965], [6.148, 10.84, 7.067], [4.54, 5.455, 7.119], [10.846, 6.875, 9.677], [8.891, 3.294, 7.14], [8.815, 1.686, 10.13], [1.843, 4.029, 3.123], [1.34, 8.779, 0.118], [8.144, 3.643, 4.771], [10.956, 0.731, 10.679], [0.347, 5.211, 1.831], [3.036, 4.209, 5.429], [8.975, 10.558, 5.94], [0.112, 2.06, 2.628], [5.12, 10.322, 9.421], [4.36, 1.212, 5.951], [7.737, 10.726, 9.127], [1.874, 3.735, 0.744], [3.79, 3.435, 10.276], [7.283, 1.717, 7.852], [0.639, 10.828, 3.534], [10.46, 7.427, 2.662], [1.185, 8.548, 4.647], [1.966, 1.509, 10.639], [5.634, 8.58, 10.879], [5.742, 5.919, 0.696], [2.295, 1.778, 4.424], [6.815, 4.914, 3.025], [6.624, 9.703, 4.513], [0.612, 6.063, 4.43], [8.125, 3.967, 1.133], [0.202, 10.392, 7.001], [9.808, 8.757, 0.44], [9.78, 0.784, 7.933], [10.831, 1.272, 5.514], [9.819, 4.524, 10.745]], "Si": [[9.637, 5.68, 9.639], [1.37, 7.145, 5.361], [6.409, 9.994, 8.468], [6.878, 8.554, 3.443], [9.224, 7.988, 1.725], [2.705, 8.905, 0.914], [1.794, 9.781, 3.821], [2.874, 3.336, 4.104], [5.917, 4.712, 7.559], [10.918, 5.961, 3.124], [3.616, 0.618, 4.71], [8.383, 0.906, 8.733], [2.888, 2.643, 0.083], [7.644, 2.707, 6.227], [10.224, 0.138, 6.48], [4.809, 1.943, 2.458], [3.935, 5.556, 5.641]]}}, "run_times": ["melt and quench on the learned potential PET-MAD-S 1.6 (with VASP's single points, to correct its pressure), 6 runs (100 to 102 atoms): 5,191 to 8,632 s each on 4 vCPUs (AMD EPYC, Intel Xeon).", "r²SCAN+rVV10 relaxation in VASP, 6 runs (100 to 102 atoms): 472 to 1,963 s each on 16 vCPUs (AMD EPYC, Intel Xeon).", "r²SCAN response to a field in VASP, 4 runs (100 atoms): 874 to 2,073 s each on 16 vCPUs (AMD EPYC, Intel Xeon).", "r²SCAN+rVV10 force constants in VASP, 4 runs (100 atoms): 858 to 1,529 s each on 16 vCPUs (AMD EPYC, Intel Xeon).", "r²SCAN+rVV10 elastic constants in VASP, 6 runs (100 to 102 atoms): 1,426 to 2,261 s each on 16 vCPUs (AMD EPYC, Intel Xeon).", "HSE06 levels in VASP, 4 runs (100 atoms): 130 to 187 s each on 16 vCPUs (AMD EPYC, Intel Xeon).", "r²SCAN optical spectrum in VASP, 4 runs (100 atoms): 349 to 719 s each on 16 vCPUs (AMD EPYC, Intel Xeon).", "r²SCAN response to a field in VASP (again, by damped steps, as the Born charges had missed their sum rule), 2 runs (100 atoms): 1,639 to 2,080 s each on 16 vCPUs (AMD EPYC)."]}